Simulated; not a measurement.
{"material": "amorphous Sc₁O₁.₂₉N₀.₁₄ on InAlAs₂", "family": "amorphous insulators on silicon, germanium and other cubic channels", "design": {"channel": "InAlAs2", "host": "Sc", "guest": null, "share": 0.3, "nitrogen": 0.1}, "what": "band alignment of amorphous Sc₁O₁.₂₉N₀.₁₄ and InAlAs₂(001), as the mean of 10 stacks", "method": "A stack is periodic, with two abrupt interfaces on InAlAs₂(001), and has no native oxide, interlayer or hydrogen. No fixed charge is added. Both of the channel's faces end in Al and In. The insulator has just enough extra anions to take the electrons of the faces' cut bonds. The channel is an unstrained, ordered cell of eight atoms, and not a random alloy. The insulator was melted and quenched between the faces by the learned potential PET-MAD, with every mass set to 25 u, under restraints that keep the channel whole, its back bonds free of anions, the anions apart and the film unpolarised. Then r²SCAN relaxed it for up to about eight steps at one k-point, with the channel's inner planes held, and lined up the two sides by the potentials at their atoms. The insulator's edges are medians over 6 cells of the glass alone, which PET-MAD quenched and r²SCAN relaxed. They are from PBE0 with 1/ε∞ of exact exchange, in one snapshot of PET-MAD's zero-point and 300 K vibrations. The channel's edges are HSE06's at r²SCAN's lattice, with the valence edge raised as spin–orbit coupling raises r²SCAN's. The code is our DFT code, but for the channel's lattice and spin–orbit shift and the glass's ε∞, which are VASP's. VASP is version 6.6.1, in our patched build r9 for the channel, and our patched build r10 for the permittivity. Stacks and cells of the glass are tested by their structures, with limits of our own, and those that fail are left out of the means. A stack fails if no chain of bonds leads through its insulator, if it holds a molecule of N₂, or if it partly crystallised. A cell of the glass fails for either of the last two reasons, and also counts as partly crystallised if neighbouring cations' bond-order vectors q₆ overlap by over 0.5 on average. One with a bond between two anions is also run in r²SCAN on 2×2×2 k-points, and fails unless it has a gap of at least 0.5 eV there. Any that fail several tests are counted under only one. The method's own check against measurements was made without these tests. In 1 of the 6 cells of the glass that count, the conduction edge passes over a different number of empty levels in the snapshot than at rest, so its shift with the vibrations is partly a change of level. PET-MAD gives forces in two ways, as the gradient of its energy and by a quicker direct prediction, which needn't agree with it. The glass alone was quenched with the gradient. The stacks, and the glasses in the method's own check against measurements, were quenched with the direct forces. On average, the middles of the stacks' films are 89% as dense as the glass. The optical permittivity is from r²SCAN in VASP.", "check_against_measurements": {"summary": "This method failed its check, against internal photoemission from one group on 12 channels and photoemission from seven groups on silicon. Between channels, a change in the insulator's conduction edge over the channel's valence edge was 0.68 eV off (root mean square), where 0.5 was allowed and predicting no change gives 0.70. A change of insulator was 0.69 eV off for electrons, against 0.64, and 0.87 for holes, against 0.92. Without silica, both were about twice as far off as predicting no change. Against internal photoemission, the conduction edges of insulators other than silica lay 0.5 eV too low on silicon, on average, and 0.5 eV too high on germanium. Barriers for holes were 0.7 eV too high on average, and Al₂O₃'s and HfO₂'s on silicon 0.9 to 2.3 eV too high. Nine of the alloy channels weren't compared, SiGe among them. The channel's gap, which the barrier for electrons subtracts, is unchecked, as are the density, the permittivity and the bonds.", "properties": {}}, "caveats": ["The potential feels no long-range field, and it sets where the ions near the interface end up, and so the interface's dipole. Melting eight pairs again in r²SCAN moved their mean barriers by up to 0.7 eV, and the standard errors leave that out.", "A stack has a gap if r²SCAN gives it over 0.3 eV at its one k-point. The others are averaged in, and the mean is unsound if they are the majority.", "By our own rule, a cell is partly crystallised if its cations' strongest Bragg peak is over half a perfect crystal's. Glassy ones have 0.15 to 0.4 of it, and some lie between.", "The hybrid's gaps of these glasses can miss those of real films by about 2 eV either way. Silica's is 9.9 eV against a measured 8.9 (Afanas'ev and Stesmans, 2000)."], "percent_of_stacks_with_a_gap": 100.0, "channel_gap_ev": 1.361, "values": {"electron_barrier_ev": 1.622, "hole_barrier_ev": 1.854, "insulator_gap_ev": 4.837, "density_g_cm3": 3.642, "optical_permittivity": 4.44}, "standard_errors_of_sampling": {"electron_barrier_ev": 0.109, "hole_barrier_ev": 0.123, "insulator_gap_ev": 0.082, "density_g_cm3": 0.033, "optical_permittivity": 0.056}, "standard_deviation_between_stacks_ev": 0.316, "with_the_glass_edges_from": {"r2scan": {"electron_barrier_ev": 1.046, "hole_barrier_ev": 1.18}, "hse06": {"electron_barrier_ev": 1.554, "hole_barrier_ev": 1.695}, "dielectric_dependent_pbe0_at_rest": {"electron_barrier_ev": 1.796, "hole_barrier_ev": 1.96}}, "tests_of_the_structures": {"stacks": {"calculated": 10, "passed": 10}, "cells_of_the_glass": {"calculated": 6, "passed": 6}}, "definitions": "The barrier for holes is the channel's valence edge less the insulator's, and that for electrons is the insulator's conduction edge less the channel's. By our own rule, the glass's valence edge passes over one filled level for every 20 anions, which in oxides usually puts it 0.2 to 0.7 eV under the highest, and with nitrogen can put it further. Its conduction edge passes over up to as many empty levels that are spread over fewer than ten atoms.", "run_times": ["r²SCAN and HSE06 on the channel's crystal in our DFT code (8 atoms): 322 s on 16 vCPUs (Intel Xeon).", "melt and quench of the insulator on the channel with PET-MAD, 10 runs (250 atoms): 735 to 2,441 s each on 16 vCPUs (AMD EPYC, Intel Xeon).", "r²SCAN relaxation of the stack in our DFT code, 10 runs (250 atoms): 259 to 1,109 s each on 16 vCPUs (AMD EPYC, Intel Xeon).", "melt, quench and vibrations of the glass with PET-MAD, on its energy's gradient, 6 runs (107 atoms): 2,991 to 4,789 s each on 4 vCPUs (AMD EPYC).", "r²SCAN relaxation of the glass in our DFT code, 6 runs (107 atoms): 149 to 299 s each on 16 vCPUs (AMD EPYC, Intel Xeon).", "levels of the glass in our DFT code, once with HSE06 and twice with dielectric-dependent PBE0, 6 runs (107 atoms): 268 to 497 s each on 16 vCPUs (AMD EPYC, Intel Xeon)."]}